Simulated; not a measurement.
{"material": "amorphous Si₅₅Al₃₆Zr₉ oxide", "nominal_atomic_percent": {"Al": 12.77, "O": 64.54, "Si": 19.5, "Zr": 3.19}, "how_its_cells_were_made": "The learned potential PET-MAD-S 1.6 cooled 6 melts of about 100 atoms (starting temperature 3700 to 4200 K) at 81 to 93 K/ps, with its pressure corrected to DFT's, to 45% of their starting temperature, and then to 300 K in a few ps. VASP, in r²SCAN+rVV10 without spin, then relaxed each glass's atoms and volume at 0 K. Springs kept the hot anions from pairing. So fast a quench leaves more disorder than a real glass has, and the composition may really crystallise or unmix.", "cell": "Number 3 of 6. One cell's values scatter about the glass's.", "atoms_in_the_cell": {"Al": 14, "O": 67, "Si": 20, "Zr": 3}, "structure": {"method": "A learned potential's quench, last relaxed in r²SCAN+rVV10 by our DFT code.", "cubic_cell_side_angstrom": 11.132, "positions_angstrom": {"Al": [[3.52, 3.37, 7.39], [2.45, 5.8, 3.68], [7.88, 1.59, 0.0], [9.72, 3.49, 4.05], [8.03, 5.16, 5.67], [0.66, 5.99, 1.55], [2.43, 8.7, 2.36], [9.38, 6.47, 8.15], [2.42, 0.44, 6.51], [10.38, 6.18, 4.77], [4.75, 5.61, 5.9], [7.62, 9.2, 2.85], [6.33, 0.67, 3.54], [4.1, 2.48, 4.85]], "O": [[6.12, 1.58, 2.08], [9.29, 8.91, 2.51], [10.7, 4.88, 0.75], [5.23, 6.91, 9.7], [9.93, 5.35, 9.34], [9.45, 5.88, 6.42], [5.95, 1.7, 4.95], [0.7, 7.16, 0.27], [10.34, 8.03, 4.9], [7.62, 3.56, 5.99], [2.03, 3.24, 4.44], [2.94, 9.31, 3.99], [2.96, 10.45, 1.84], [8.82, 2.0, 4.09], [2.84, 8.61, 0.39], [10.55, 0.36, 3.41], [7.9, 10.96, 3.34], [6.05, 2.11, 7.59], [8.76, 1.49, 9.5], [2.52, 11.09, 10.44], [5.52, 10.31, 3.97], [0.73, 9.25, 2.78], [3.82, 10.34, 6.18], [7.01, 8.65, 10.13], [10.19, 7.98, 7.68], [6.59, 9.33, 1.52], [1.78, 10.98, 7.95], [1.1, 9.06, 9.63], [5.45, 8.42, 6.09], [0.91, 5.46, 4.93], [1.76, 1.79, 2.25], [10.62, 1.65, 7.66], [5.96, 4.41, 10.19], [8.42, 3.77, 11.03], [7.37, 11.03, 10.68], [10.76, 3.23, 5.52], [1.87, 3.98, 7.02], [9.03, 5.08, 4.18], [6.56, 6.17, 5.72], [2.17, 7.01, 2.49], [1.09, 0.51, 5.34], [3.94, 3.12, 9.05], [11.13, 0.34, 9.85], [7.68, 6.67, 8.54], [3.44, 0.74, 4.19], [7.06, 7.97, 3.92], [4.4, 2.92, 0.56], [10.77, 2.98, 10.06], [9.97, 10.25, 6.23], [8.06, 8.44, 6.25], [7.36, 6.26, 0.06], [3.88, 8.57, 8.17], [4.57, 3.87, 5.99], [10.91, 3.29, 2.88], [4.43, 3.22, 3.26], [6.45, 4.14, 1.63], [3.82, 6.12, 4.59], [6.26, 1.94, 10.18], [8.05, 1.04, 6.63], [8.92, 1.37, 1.4], [10.79, 6.72, 2.96], [3.37, 1.86, 6.47], [2.6, 6.82, 9.54], [5.86, 10.35, 7.92], [4.14, 5.97, 7.5], [4.9, 10.21, 10.95], [1.84, 4.68, 2.34]], "Si": [[9.66, 8.69, 6.37], [6.84, 7.07, 9.84], [1.36, 3.21, 2.85], [9.12, 0.88, 2.89], [7.07, 4.69, 0.21], [10.58, 8.34, 3.18], [10.02, 4.34, 10.57], [6.9, 2.17, 6.22], [6.47, 9.77, 0.02], [4.8, 9.42, 7.18], [10.38, 1.64, 9.26], [5.29, 2.98, 1.93], [5.04, 3.08, 10.2], [3.39, 10.2, 0.3], [4.04, 10.37, 4.49], [1.32, 10.65, 9.42], [1.11, 3.95, 5.65], [1.75, 7.85, 10.46], [6.8, 7.81, 5.46], [3.98, 7.0, 8.7]], "Zr": [[10.16, 1.02, 5.89], [7.0, 0.7, 8.58], [1.48, 0.15, 3.32]]}}, "density": {"method": "The volume that VASP's r²SCAN+rVV10 gave after the learned potential's quench.", "known_error": "It was 4% from the measured density (root mean square) in 45 oxide glasses and dense films.", "g_per_cm3": 2.75}, "thermal_conductivity": {"method": "Calculated by the harmonic theory of Allen and Feldman, in r²SCAN+rVV10 without spin, by our plane-wave PAW DFT code. That relaxed the cell's atoms again at its volume, to 0.003 eV/Å, and found its force constants by perturbation theory, at 500 eV and Γ. They were interpolated to 4×4×4 wavevectors, with the long-ranged forces of the Born charges. A mode's diffusivity sums its couplings to the others by the heat flux, and we gave that sum's delta function a Gaussian's standard deviation of 1.4 meV, which is four spacings of the lower half of the modes. The modes have Bose–Einstein statistics, and the structure is frozen at every temperature. Anharmonicity, the long free paths of sound waves, any electrons' heat and a film's interfaces are left out.", "known_error": "It usually reads low, and it failed its check on films. For about 55 bulk oxide glasses at room temperature, it gave a median 0.8 of the measured value, and 0.65 to 1.1 for eight in ten. About a quarter of those were measured as diffusivities, which we multiplied by our own heat capacities. For 19 oxide and nitride films the median was 0.8 too, but that range was 0.5 to 1.6, and it predicted the changes between one laboratory's films no better than assuming none. In–Zn and In–Ga–Zn oxides read 0.45 to 0.75, and no oxide of Hf or Zr could be checked. Other temperatures are nearly unchecked, and the cold values can be much lower still, as Si₃N₄'s was at 100 K.", "at_300_k_w_per_m_k": 0.941, "along_x_y_and_z_at_300_k_w_per_m_k": [0.914, 0.987, 0.922], "by_temperature_w_per_m_k": {"100 K": 0.451, "150 K": 0.641, "200 K": 0.774, "250 K": 0.87, "300 K": 0.941, "400 K": 1.04, "500 K": 1.1, "600 K": 1.13}}, "dielectric_response": {"method": "Perturbation theory in r²SCAN+rVV10 by our DFT code, on a shifted 2×2×2 mesh, with the ions' part from the harmonic modes at Γ. One soft mode can dominate that part in a cell.", "known_error": "These weren't themselves checked against measurements. In 356 oxide cells both constants were a median 2% above those of a method in VASP, whose static constant erred by about 25% against measured oxides. That one was 1.6 to 1.8 times too high for five of nine films with much La or Zr, and only 0.4 to 0.6 of the four highest measured constants, those of Nb₂O₅, SrTa₂O₆, LaLuO₃ and a bismuth borate.", "electronic_dielectric_constant": 2.52, "static_dielectric_constant": 6.09, "mean_born_charges_e": {"Al": 2.77, "O": -1.74, "Si": 3.21, "Zr": 4.44}}, "run_times": ["r²SCAN+rVV10 relaxation, perturbation theory with a field and Allen–Feldman sums in our DFT code (104 atoms): 467 s on 16 vCPUs (AMD EPYC)."]}